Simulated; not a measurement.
{"formula": "Ti6Al2N", "space_group": "I4/mmm", "property": "electric field gradients and quadrupole couplings", "method": {"name": "r²SCAN", "program": "dft", "known_error": "In our tests on 74 crystals, none a known magnet or with a U, 83 quadrupole couplings lay typically 10% from the measured ones, but small ones can be far off, and in four salts with nearly degenerate d orbitals Fe's Mössbauer splittings were mostly 1.6 to 3 times too large."}, "notes": ["The gradients are for atoms at rest. Vzz is the tensor's principal value of largest size. A coupling is the size of eQVzz/h, for the isotope's tabulated quadrupole moment Q (Stone, IAEA, INDC(NDS)-0833, 2021). A site's number counts its element's sites in the structure's order.", "The gradients are those of the magnetic state, whose order, uneven filling of the orbitals or slight distortion can give a site a gradient or an asymmetry that the structure's symmetry forbids. Where it makes a site's atoms differ, the largest is given. An NQR line leaves out the hyperfine field of that order, which would split it."], "caution": "Some of these results are doubtful; see the notes after them.", "structure": {"cell": {"a": 5.845, "c": 7.949}, "sites": [["Ti", "4e", 0, 0, 0.2642], ["Ti", "8h", 0.2516, 0.2516, 0], ["Al", "4d", 0, 0.5, 0.25], ["N", "2a", 0, 0, 0]], "relaxed_in": "r²SCAN", "starting_structure": "a calculated one from the Alexandria database"}, "values": {"sites": {"Ti1": {"Vzz_1e21_V_per_m2": -6.25, "asymmetry": 0.0, "isotope": "49Ti", "quadrupole_coupling_size_MHz": 37.3, "highest_NQR_line_MHz": 8.0}, "Ti2": {"Vzz_1e21_V_per_m2": -7.23, "asymmetry": 0.26, "isotope": "49Ti", "quadrupole_coupling_size_MHz": 43.2, "highest_NQR_line_MHz": 9.19}, "Al": {"Vzz_1e21_V_per_m2": -0.02}, "N": {"Vzz_1e21_V_per_m2": 0.33, "asymmetry": 0.0, "isotope": "14N", "quadrupole_coupling_size_MHz": 0.161, "highest_NQR_line_MHz": 0.121}}}, "ground_state": {"method": "r²SCAN", "program": "dft", "energy_above_hull_meV_per_atom": 45, "magnetic_order": "ferromagnetic", "kind_of_order_is_decided_in_this_method": false}, "notes_on_the_results": {"notes": ["By Löwdin's projections, Al's p orbital along the axis of Vzz holds 0.92 electrons, and the two across it 0.94 each on average. These counts move charge from anions to cations, so they compare only between sites with like neighbours, and to about 0.03 electron. In our tests an imbalance of under 0.2 electron followed the gradient poorly.", "At Ti1, Ti2 and N, a coarser mesh of k-points may change the gradient by up to a quarter, or by 0.04 × 10²¹ V/m² where it is small.", "At Al the asymmetry comes out as 0.00, with Vzz along c, and 27Al's coupling and highest NQR line as 0.068 and 0.02 MHz. Only Vzz is given as a value, and it shows only that the gradient is near zero, since in a metal so small a one may be mostly the k-mesh's noise.", "The remaining notes are on the crystal's structure and ground state.", "Another structure of this formula, one built by analogy with a form of Ti₆Sn₂N, in space group P-3m1, lies 36 meV per atom below the crystal.", "The magnetic order is undecided, since the lowest states are too close to rank with confidence. DFT often gives a metal weak moments that the real one lacks, so this one's may not be real."]}, "run_times": {"this_property": ["r²SCAN single point with electric field gradients, 2 runs (9 atoms, spin-polarised): 27 s (11×11×11 k-mesh) and 41 s (14×14×14 k-mesh) on 16 vCPUs (AMD EPYC).", "r²SCAN single point (9 atoms, 9×9×9 k-mesh, spin-polarised): 56 s on 4 vCPUs (AMD EPYC).", "Together these used 22 vCPU-minutes."]}}